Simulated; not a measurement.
{"formula": "Ba2Sr3Ag2", "space_group": "C2/m", "property": "relaxed structure and formation energy", "method": {"name": "r²SCAN", "program": "dft", "known_error": "On alloys and other crystals with few anions or none in our tests, it missed measured formation enthalpies by 0.05 eV per atom and volumes by 1.5% on average. Its competing phases and elements may have used any of our builds. Put on one zero, their energies agreed within 0.13 meV per atom in nine of ten, but about one magnetic run in fifty ended in another state."}, "notes": ["A learned potential took the relaxation's first steps, and DFT finished it. No distortion of lower symmetry was looked for, except any that an order of spins or orbitals brings, so the crystal may be unstable against one.", "The hull is built from a list of measured and predicted phases of these elements, in the same method. Most of those were relaxed by a learned potential and then loosely by DFT, which in a few left the potential's cell as it was.", "In our tests the cohesive energies of 22 transition metals missed by 0.4 eV per atom on average, and a compound carries its elements' errors in proportion.", "The states at the Fermi level are averaged over about 0.1 eV.", "A label such as Sr1 counts that element's sites, in the structure's order.", "The formation energy is relative to bcc Ba, fcc Sr (ferromagnetic in r²SCAN, unlike the real metal; the moments lower that metal by about 8 meV per Sr atom) and fcc Ag.", "Our list of phases has no other structure of this formula, so none was compared.", "r²SCAN can give a metal moments that are too large, or that the real one lacks, and can choose the wrong order."], "caution": "Some of these results are doubtful; see the notes after them.", "values": {"formation_energy_eV_per_atom": -0.153, "energy_above_hull_meV_per_atom": 22, "cohesive_energy_eV_per_atom": 2.32, "band_gap_eV": 0.0, "states_at_fermi_level_per_eV_per_atom": 0.76, "unenhanced_sommerfeld_coefficient_mJ_per_K2_per_mol_of_atoms": 1.79, "density_g_per_cm3": 4.03, "volume_Å3_per_atom": 44.33, "magnetic_order": "ferromagnetic", "kind_of_order_is_decided_in_this_method": false, "net_moment_μB_per_formula_unit": 0.48, "dimensions_of_bonding": 3, "is_polar": false, "nearest_neighbours_Å": {"Sr–Ag": 3.31, "Ba–Ag": 3.47}, "neighbours": {"Ba": "2 Ag at 3.47 Å (81° apart), 5 Sr (1 at 4.26, 2 at 4.36 and 2 at 4.37 Å) and 4 Ba (2 at 4.44 and 2 at 4.48 Å)", "Sr1": "4 Ag at 3.40 Å, 2 Sr at 4.12 Å and 2 Ba at 4.26 Å", "Sr2": "3 Ag (2 at 3.31 and 1 at 3.50 Å), 3 Sr (2 at 4.00 and 1 at 4.12 Å) and 4 Ba (2 at 4.36 and 2 at 4.37 Å)", "Ag": "5 Sr (2 at 3.31, 2 at 3.40 and 1 at 3.50 Å) and 2 Ba at 3.47 Å"}, "lowest_mixture_of_other_formulas": [{"formula": "Sr3Ag2", "space_group": "R-3", "share_of_atoms": 0.494, "formation_energy_eV_per_atom": -0.236, "structure_is_from": "the Materials Project"}, {"formula": "Ba13Sr2", "space_group": "P-1", "share_of_atoms": 0.33, "formation_energy_eV_per_atom": -0.022, "structure_is_from": "Alexandria"}, {"formula": "SrAg", "space_group": "Pnma", "share_of_atoms": 0.176, "formation_energy_eV_per_atom": -0.289, "structure_is_from": "the Materials Project"}], "energy_above_that_mixture_meV_per_atom": 22}, "structure": {"cell": {"a": 14.48, "b": 4.484, "c": 10.8, "beta": 117.74}, "sites": [["Ba", "4i", 0.3321, 0, 0.1995], ["Sr", "2a", 0, 0, 0], ["Sr", "4i", 0.1209, 0, 0.4288], ["Ag", "4i", 0.3361, 0, 0.7633]], "relaxed_in": "r²SCAN", "before_relaxation": {"source": "a calculated one from the Alexandria database", "space_group": "C2/m", "cell": {"a": 14.215, "b": 4.562, "c": 10.496, "beta": 115.13}, "sites": [["Ba", "4i", 0.3372, 0, 0.1973], ["Sr", "2a", 0, 0, 0], ["Sr", "4i", 0.1225, 0, 0.4322], ["Ag", "4i", 0.3377, 0, 0.77]]}}, "notes_on_the_results": {"notes": ["The magnetic order is undecided, since no order with opposed spins was tried."]}, "run_times": {"relaxation_and_ground_state": ["The learned potential PET-MAD, first guess at the structure, which DFT may not use (7 atoms): 14 s on 4 vCPUs (AMD EPYC).", "r²SCAN single point, 4 runs (7 atoms): from 11 s (108 k-points, light settings) to 33 s (36 k-points, spin-polarised) on 4 vCPUs (AMD EPYC), summing to 1.8 min.", "r²SCAN relaxation, 4 runs (7 atoms): from 16 s (120 k-points, 7 steps) to 54 s (288 k-points, spin-polarised, 4 steps) on 16 vCPUs (AMD EPYC), summing to 2.4 min.", "r²SCAN single point with band energies (7 atoms, 288 k-points, bands at 232 k-points, spin-polarised): 47 s on 16 vCPUs (AMD EPYC).", "Together these used 59 vCPU-minutes."]}}